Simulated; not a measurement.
{"formula": "CmSb3O9", "space_group": "Cmcm", "property": "refractive index and optical absorption", "method": {"name": "r²SCAN by independent particles, moved to HSE06's gap, without excitons, local fields, phonons or spin–orbit coupling", "program": "dft", "known_error": "We have no test on magnets, and in our tests on 54 other crystals with direct gaps over 1.2 eV, it missed the refractive index measured below the gap by 3% on average."}, "notes": ["In a magnet one shift for all transitions is crude, and those within an ion's own shell, which colour many such crystals, are missing. If p, d or f levels of Cm and Sb form a band edge, spin–orbit coupling mixes them, which can brighten a weak or forbidden transition, though not one that parity forbids, and can shrink the spread between polarisations. r²SCAN misplaces the f levels of Cm, so the transitions from or to them are unreliable.", "Spin–orbit coupling, which is left out, narrows the band gap by an estimated 0.08 eV, and may move the onsets by as much.", "The onsets share the error of HSE06's gap. We have no test on such magnets, and in our tests on four magnetic dioxides of actinides HSE06 missed the measured gap by 0.3 eV on average.", "The remaining notes are on the crystal's structure and ground state.", "Nearly all the compounds of Cm from which the hull is built are copies of like elements' compounds, so a missing competing phase is likelier than usual.", "The gap in r²SCAN is typically 20 to 30% too narrow, by our tests.", "r²SCAN can choose the wrong magnetic order, or give one to a crystal that really has none."], "caution": "The crystal's structure or ground state is in some doubt; see the notes after the results.", "structure": {"cell": {"a": 6.561, "b": 8.837, "c": 11.656}, "sites": [["Cm", "4c", 0, 0.2525, 0.25], ["Sb", "4a", 0, 0, 0], ["Sb", "8f", 0, 0.3781, 0.5925], ["O", "4c", 0, 0.5533, 0.25], ["O", "8f", 0, 0.1629, 0.6173], ["O", "8f", 0, 0.3945, 0.0745], ["O", "16h", 0.1953, 0.1135, 0.1008]], "relaxed_in": "r²SCAN", "starting_structure": "a guess, made by putting other elements into another crystal's structure, with its cell estimated from like compounds, by learned potentials and a fit to DFT's volumes"}, "values": {"refractive_index_at_long_wavelengths": 1.94, "electronic_permittivity": 3.78, "refractive_index_at_589_nm": 1.98, "refractive_index_at_589_nm_by_polarisation": {"along a": 1.93, "along b": 1.99, "along c": 2.02}, "birefringence_at_long_wavelengths": 0.085, "birefringence_at_589_nm": 0.088, "abbe_number": 35, "onset_of_direct_absorption_at_1_per_μm_eV": 4.21, "onset_above_band_gap_eV": 0.86, "onset_of_direct_absorption_at_10_per_μm_eV": 5.03, "direct_absorption_at_589_nm_per_μm": 0, "efficiency_of_an_ideal_solar_cell_0.5_μm_thick_by_direct_absorption_percent": 0.2}, "ground_state": {"method": "r²SCAN", "program": "dft", "energy_above_hull_meV_per_atom": 0, "magnetic_order": "antiferromagnetic", "kind_of_order_is_decided_in_this_method": false}, "notes_on_the_results": {"notes": ["Every transition is moved up by 1.08 eV, which makes the least direct gap 3.34 eV, as in HSE06. That is also its band gap.", "The transition across r²SCAN's least direct gap, at Γ, is forbidden or nearly so: its Kane energy 2|p|²/m is under 0.01 eV. The first transition at that point whose mean Kane energy is 1 eV or more lies 0.87 eV higher.", "Direct absorption that is under 1 per μm, but can still matter in a thick piece, begins at the least direct gap of 3.34 eV.", "Some polarisation reaches 1 per μm at 4.19 eV, and at 4.38 eV all of them do, a spread of 0.19 eV. By axis, it is first reached at 4.19 eV along a, 4.38 eV along b and 4.23 eV along c.", "Up to 10 eV, the mean ε₂, smoothed by 0.1 eV, has a peak of 3.5 at 8.0 eV.", "The remaining notes are on the crystal's structure and ground state.", "The magnetic order is undecided, since the lowest states are too close to rank with confidence.", "The gap depends on the order: in r²SCAN and on the same k-points, another state, with a net moment of 7.0 μB per formula unit, has a gap that is 0.09 eV narrower."]}, "run_times": {"this_property": ["HSE06 single point (26 atoms, 32 k-points, spin-polarised): 6.4 min on 16 vCPUs (Intel Xeon).", "r²SCAN single point with independent-particle optics, 2 runs (26 atoms, 144 k-points, spin-polarised): 47 s (1 k-point for the optics, 61 empty bands) and 30 min (99 empty bands, k·p interpolation between the k-points) on 16 vCPUs.", "Together these used 10 vCPU-hours."]}}